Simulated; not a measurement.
{"formula": "Sc4Ni2PtZn", "space_group": "R-3m", "property": "orbital make-up of the electronic states", "method": {"name": "r²SCAN, with Löwdin's projections of the states", "program": "our DFT code", "known_error": "In our tests on 61 crystals, our DFT code and VASP agreed within 0.05 eV on a centre and 1 point on a share nine times in ten, but another choice of orbitals often changes a share by 10 to 60% of itself, and typically moves a centre by 0.1 eV, or by 0.3 for an early metal's d and 0.7 for a metal's p."}, "notes": ["Our DFT code projects the states on free atoms' orbitals, made orthogonal by Löwdin's method, and our own script averages over energy, so counts and shares are approximate.", "A shell's centre is the mean energy of the middle 80% of its filled states, over all its element's atoms, and its marks are the means around their 10% and 90% points. Its count includes its share of the bonds, so a formally empty shell has one too.", "In our tests against measurement (in arXiv:1505.05245 and arXiv:2007.11150), r²SCAN put the d states of Zn and Cd 1.6 to 3.2 eV too high.", "Energies are from the Fermi level, and states are counted down to −12 eV, or −17 for Sc 3d and Zn 3d. A shell may have gaps between its marks, so its centre is a mean and needn't be a level. Weight in a distant band can pull a mark far out, and the centre too.", "Densities of states are of both spins, and are converged to about 5%, except beside narrow peaks and in dips. Those at the Fermi level are averaged over about 0.1 eV, so beside a steep edge they take in its tail.", "The rest of the states lies in shells that aren't named, such as most elements' outer s, or in no orbital, as between the atoms. Most metals' empty p shells aren't projected on, so their neighbours' counts and shares take in part of that weight.", "The d shell of Sc is wide enough to take in part of the neighbours' states, so its weight in the filled states and at the Fermi level can be too high.", "These states are calculated without spin–orbit coupling, which would split Pt 5d."], "caution": "The crystal's structure or ground state is in some doubt; see the notes after the results.", "values": {"filled_shells": {"Sc 3d": {"electrons_per_atom": 2.0, "centre_eV": -2.26, "lower_mark_eV": -4.7, "upper_mark_eV": -0.4}, "Ni 3d": {"electrons_per_atom": 8.9, "centre_eV": -2.07, "lower_mark_eV": -2.7, "upper_mark_eV": -1.3}, "Pt 5d": {"electrons_per_atom": 9.0, "centre_eV": -4.2, "lower_mark_eV": -4.7, "upper_mark_eV": -2.8}, "Zn 3d": {"electrons_per_atom": 9.9, "centre_eV": -7.47, "lower_mark_eV": -7.5, "upper_mark_eV": -7.4}}, "states_at_the_fermi_level_per_eV_per_atom": 0.59, "mean_states_per_eV_per_atom_in_ranges_from_the_fermi_level": {"−1.5 to 0 eV": 0.57, "−0.3 to 0 eV": 0.47, "0 to 0.3 eV": 0.71, "0 to 1.5 eV": 0.89}, "shares_at_the_fermi_level_percent": {"Sc 3d": 46, "Ni 3d": 22, "Pt 5d": 4, "the rest": 28}, "states_at_the_fermi_level_per_eV_per_atom_of_its_element": {"Sc 3d": 0.54, "Ni 3d": 0.52, "Pt 5d": 0.19, "Zn 3d": 0.011}}, "structure": {"cell": {"a": 4.561, "c": 22.434}, "sites": [["Sc", "6c", 0, 0, 0.1241], ["Sc", "6c", 0, 0, 0.3743], ["Ni", "6c", 0, 0, 0.2477], ["Pt", "3a", 0, 0, 0], ["Zn", "3b", 0, 0, 0.5]], "relaxed_in": "r²SCAN", "starting_structure": "a calculated one from the Alexandria database"}, "ground_state": {"method": "r²SCAN", "program": "our DFT code", "energy_above_hull_meV_per_atom": 36, "magnetic_order": "antiferromagnetic"}, "notes_on_the_results": {"notes": ["Within 1.5 eV of the Fermi level the density of states, per eV and atom and averaged over about 0.1 eV, is highest (1.34) at the upper end of that range. Within 1.5 eV of the Fermi level it is lowest (0.45) at −0.15 eV.", "The remaining notes are on the crystal's structure and ground state.", "DFT often gives a metal weak moments that the real one lacks, so this one's may not be real."]}, "run_times": {"this_property": ["Our DFT code, r²SCAN single point with density of states (8 atoms, 9×9×9 k-mesh, 17×17×17 k-mesh for the density of states, spin-polarised): 1.8 min on 16 vCPUs (AMD EPYC)."]}}